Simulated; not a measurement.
{"formula": "TlNiVBr6", "space_group": "C2", "property": "refractive index and optical absorption", "method": {"name": "r²SCAN+U+rVV10 by independent particles, moved to HSE06's gap, without excitons, local fields, phonons or spin–orbit coupling", "program": "dft", "known_error": "We have no test on magnets, and in our tests on 54 other crystals with direct gaps over 1.2 eV, it missed the refractive index measured below the gap by 3% on average."}, "notes": ["In a magnet one shift for all transitions is crude, and those within an ion's own shell, which colour many such crystals, are missing. If p, d or f levels of Tl form a band edge, spin–orbit coupling mixes them, which can brighten a weak or forbidden transition, though not one that parity forbids.", "HSE06 can hold up moments and open a false gap in a compound that is really a metal, as many with one d electron or a mixed valence are.", "The onsets share the error of HSE06's gap. In our tests on 44 magnetic insulators of 3d metals, HSE06 missed the measured gap, mostly an edge of absorption, by 0.7 eV on average, and was usually too wide.", "The remaining notes are on the crystal's structure and ground state.", "In our tests on five chlorides and bromides, the gap in r²SCAN with a U was up to 1.5 eV too narrow.", "r²SCAN+U+rVV10 can choose the wrong magnetic order, or give one to a crystal that really has none.", "With a U, an order of the d orbitals can distort a crystal far more than it really does."], "caution": "The crystal's structure or ground state is in some doubt; see the notes after the results.", "structure": {"cell": {"a": 6.621, "b": 11.419, "c": 7.147, "beta": 90.71}, "sites": [["Tl", "2a", 0, 0, 0], ["Ni", "2b", 0, 0.6685, 0.5], ["V", "2b", 0, 0.3323, 0.5], ["Br", "4c", 0.1263, 0.5013, 0.7061], ["Br", "4c", 0.1853, 0.8176, 0.7043], ["Br", "4c", 0.1862, 0.1879, 0.7052]], "relaxed_in": "r²SCAN+U+rVV10 (U = 2.4 eV on Ni and 1 eV on V)", "starting_structure": "a calculated one from the Alexandria database"}, "values": {"refractive_index_at_long_wavelengths": 2.09, "electronic_permittivity": 4.35, "refractive_index_at_589_nm": 2.27, "refractive_index_at_589_nm_by_polarisation": {"at 38° from a": 2.2, "along b": 2.25, "at 39° from c": 2.34}, "birefringence_at_long_wavelengths": 0.058, "birefringence_at_589_nm": 0.143, "abbe_number": null, "onset_of_direct_absorption_at_1_per_μm_eV": 2.21, "onset_above_band_gap_eV": 0.06, "onset_of_direct_absorption_at_10_per_μm_eV": 3.56, "direct_absorption_at_589_nm_per_μm": 0, "efficiency_of_an_ideal_solar_cell_0.5_μm_thick_by_direct_absorption_percent": 17.1}, "ground_state": {"method": "r²SCAN+U+rVV10", "program": "dft", "energy_above_hull_meV_per_atom": 45, "magnetic_order": "antiferromagnetic"}, "notes_on_the_results": {"notes": ["Every transition is moved up by 0.88 eV, which makes the least direct gap 2.21 eV, as in HSE06. The band gap in HSE06 is 2.15 eV, and without phonons nothing is absorbed between the two.", "The transition across r²SCAN+U+rVV10's least direct gap is weak: its Kane energy 2|p|²/m is 0.02 eV, as a mean over polarisations. The first transition at that point whose mean Kane energy is 1 eV or more lies 2.11 eV higher.", "The polarisations' onsets lie close together: their spread, from where one reaches 1 per μm to where all do, is 0.02 eV.", "Up to 9 eV, the mean ε₂, smoothed by 0.1 eV, has peaks of 0.77 at 2.5 eV, 0.94 at 3.0 eV and 5.2 at 6.8 eV.", "The mean index doesn't rise from 656 nm to 486, where it is 2.20 and 2.20, so it has no Abbe number.", "Sunlight (AM1.5G) offers 11.5 mA/cm² above the band gap of 2.15 eV, of which a film 500 nm thick on a mirror, with no reflection at its front, absorbs 10.1 by direct transitions. With only the radiative loss of a perfect absorber with that gap, a film's efficiency would be 17.1%.", "The remaining notes are on the crystal's structure and ground state.", "The crystal's relaxation began in space group P312 with 9 atoms in the primitive cell, and didn't keep that symmetry."]}, "run_times": {"this_property": ["HSE06 single point with band energies (18 atoms, 24 k-points, bands at 4 k-points, spin-polarised): 3.0 min on 32 vCPUs (Intel Xeon).", "r²SCAN+U+rVV10 single point with independent-particle optics (18 atoms, 96 k-points, 48-point k-mesh for the optics, 201 bands, k·p interpolation between the k-points, spin-polarised): 2.7 min on 16 vCPUs (Intel Xeon).", "r²SCAN+U+rVV10 single point with independent-particle optics (18 atoms, 96 k-points, 1 k-point for the optics, 49 empty bands, spin-polarised): 2.3 min on 16 vCPUs (Intel Xeon).", "Together these used 2.9 vCPU-hours."]}}